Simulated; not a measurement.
{"formula": "Sr2Ag5Zn2", "space_group": "P4/mmm", "property": "plasma frequency and Fermi velocity", "method": {"name": "r²SCAN", "program": "The DFT code and BoltzTraP2 26.3.1", "known_error": "In our tests on 28 metals, its plasma frequencies missed the measured ones by 13% in the median and were mostly too high, most of all in the magnets Fe and FeSn, at 1.7 and 2.6 times the measured."}, "notes": ["BoltzTraP2 interpolated the bands from 1680 irreducible k-points. The sums over the Fermi surface are at 300 K, without spin–orbit coupling. The plasma frequency is Drude's, unscreened. All electrons are taken to have one mean free path λ, which isn't calculated. Correlations that make electrons heavier are left out."], "structure": {"cell": {"a": 4.576, "c": 9.47}, "sites": [["Sr", "1a", 0, 0, 0], ["Sr", "1b", 0, 0, 0.5], ["Ag", "1c", 0.5, 0.5, 0], ["Ag", "4i", 0, 0.5, 0.229], ["Zn", "2h", 0.5, 0.5, 0.3657]], "relaxed_in": "r²SCAN", "starting_structure": "a calculated one from the Alexandria database"}, "values": {"plasma_frequency_eV": 5.41, "rms_fermi_velocity_1e5_m_per_s": 8.32, "resistivity_times_mean_free_path_1e-16_ohm_m2": 14.7, "lowest_plasma_frequency_eV": 4.86, "highest_plasma_frequency_eV": 5.67, "resistivity_times_mean_free_path_along_best_axis_1e-16_ohm_m2": 13.7, "resistivity_times_mean_free_path_along_worst_axis_1e-16_ohm_m2": 17.3}, "ground_state": {"method": "r²SCAN", "program": "dft", "energy_above_hull_meV_per_atom": 100, "magnetic_order": "none"}, "notes_on_the_results": {"notes": ["The plasma frequency is 5.67 eV in the ab plane and 4.86 along c, with a root mean square of 5.41. On their own k-mesh, these sums have 0.36 states per eV and atom at the Fermi level.", "The resistivity times λ is 13.7 × 10⁻¹⁶ Ω m² in the ab plane and 17.3 along c, with a harmonic mean of 14.7."]}, "run_times": {"this_property": ["r²SCAN single point with band energies (9 atoms, 216 k-points, bands at 50 k-points): 25 s on 4 vCPUs (Intel Xeon).", "r²SCAN single point with band energies, 9 runs (9 atoms, 216 k-points): from 7 s (bands at 108 k-points) to 43 s (bands at 320 k-points) on 16 vCPUs, summing to 3.6 min.", "BoltzTraP2, band interpolation and Boltzmann transport, 5 runs (9 atoms, 8 bands): from 12 s (50 irreducible k-points) to 30 s (1,680 irreducible k-points) on 4 vCPUs (AMD EPYC), summing to 81 s.", "Together these used 65 vCPU-minutes."]}}